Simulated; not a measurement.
{"formula": "La12Ni6Sn", "space_group": "Im-3", "property": "electric field gradients and quadrupole couplings", "method": {"name": "r²SCAN", "program": "our DFT code", "known_error": "In our tests on 74 crystals, 83 quadrupole couplings of various elements lay typically 10% from the measured ones, and within 25% four times in five, though small ones can be far off."}, "notes": ["The gradients are for atoms at rest. Vzz is the tensor's principal value of largest size. A coupling is the size of eQVzz/h, for the isotope's tabulated quadrupole moment Q (Stone, IAEA, INDC(NDS)-0833, 2021).", "Spin–orbit coupling is left out, which can move the gradients at and beside Sn. In our tests it moved some heavy elements' by next to nothing, and Bi's in Bi₂Se₃ by over half.", "The gradient at Ni is less sure than the known error says. In our repeats of gradients over 0.3 × 10²¹ V/m² that passed our other checks, our DFT code's and VASP's sizes differed by over a quarter at 17 of 48 sites of Ni and 12 of 44 of Ir, against 4% of all others."], "caution": "Some of these results are doubtful; see the notes after them.", "structure": {"cell": {"a": 10.232}, "sites": [["La", "24g", 0, 0.1811, 0.3121], ["Ni", "12e", 0.1249, 0, 0.5], ["Sn", "2a", 0, 0, 0]], "relaxed_in": "r²SCAN", "starting_structure": "a calculated one from the Alexandria database"}, "values": {"sites": {"La": {"Vzz_1e21_V_per_m2": -5.44, "asymmetry": 0.7, "Vzz_axis": "at 73° to its shortest bond (to Ni)", "isotope": "139La", "quadrupole_coupling_size_MHz": 27.1, "highest_NQR_line_MHz": 5.5}, "Ni": {"Vzz_1e21_V_per_m2": 6.98, "asymmetry": 0.5, "isotope": "61Ni", "quadrupole_coupling_size_MHz": 27.4, "highest_NQR_line_MHz": 14.2}, "Sn": {"Vzz_1e21_V_per_m2": 0.0}}}, "ground_state": {"method": "r²SCAN", "program": "our DFT code", "energy_above_hull_meV_per_atom": 0, "magnetic_order": "none"}, "notes_on_the_results": {"notes": ["At Ni, a coarser mesh of k-points may change the gradient by up to a quarter, or by 0.04 × 10²¹ V/m² where it is small."]}, "run_times": {"this_property": ["Our DFT code, r²SCAN single point with electric field gradients, 2 runs (19 atoms): 15 s (6×6×6 k-mesh) and 18 s (7×7×7 k-mesh) on 16 vCPUs (AMD EPYC)."]}}